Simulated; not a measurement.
{"reaction": "CoBr → Co + Br", "what": "Loss of Br from cobalt monobromide as a radical, in the gas", "about": "Each species is calculated as one uncharged molecule in vacuum, in its lowest form found, whatever its form in a real solid, liquid or vapour. Molecules are chosen to fill series, and some have never been made.", "series": ["Loss of Br from MBr as a radical, in the gas", "Loss of X from CoX as a radical, in the gas", "Loss of Br from CoBrₙ as a radical, in the gas"], "method": {"program": "The DFT code, in Gaussian basis sets, with all electrons and scalar relativity (X2C).", "structures": "Shapes, conformers and spins were searched with the learned potential OrbMol-v2. The lowest few of each spin were then relaxed in PBE0-D3(BJ), which also gave the harmonic vibrations. That used x2c-TZVPPall on C and H, and the energies' basis on other atoms.", "energies": "Single points on those structures, each with a search for lower electronic states, in x2c-TZVPPall (quadruple zeta from K on) with added diffuse functions, and with no counterpoise correction. Open shells are unrestricted, and so is a singlet where that lowers it. Each species has the spin that is lowest in ωB97M-V, which is the main method. ωB97M(2) is a double hybrid. Its second-order term can fail badly for a partly filled d shell, above all in the first row.", "CCSD(T)": "On restricted Hartree–Fock orbitals, in x2c-TZVPPall, plus MP2's change on going to x2c-QZVPPall with added diffuse functions. Hf to Hg instead have cc-pwCVTZ-PP and cc-pwCVQZ-PP, with core potentials. The valence is correlated, with any shells just under it, and the rest is frozen. It isn't extrapolated to a complete basis.", "thermal_terms": "An ideal gas at 1 bar, of rigid rotors with PBE0-D3(BJ)'s unscaled harmonic vibrations. The entropy of modes under about 100 cm⁻¹ is damped by Grimme's formula. Only one conformer counts, so entropies and free energies of floppy molecules are rough. All the methods share these terms, and the spin–orbit shift.", "charges_and_bond_orders": "Intrinsic charges and spin populations come from the DFT code's own form of intrinsic atomic orbitals, and bond orders are Wiberg–Mayer indices in similar orbitals.", "spin_orbit_coupling": "Only degenerate radicals' first-order lowering is counted, from their PBE0 orbitals, or for a free atom from the DFT code's built-in PBE atom."}, "check_against_measurements": "On 30 measured transition metals' bond enthalpies (nearly all to F, Cl or methyl, and none of them to Zr or Hf), ωB97M-V is off by a mean of 18 kJ/mol (4.8%), and passes the marks that were set beforehand. Its changes between like molecules are 23% off, and 47 of the 49 clear ones have the right sign. The other methods' mean errors are PBE0-D3(BJ) 3.7%, r²SCAN-D4 6.2%, ωB97M(2) 5.3%, CCSD(T) 3.8% on 25. CCSD(T)'s leaves out 1 case with a free Cu atom or opposed spins, withheld by a rule made after this check showed that such values can be far off.", "check_of_the_search": "Of 139 random reactions that were searched again, with 2.5 times the effort and other random starts, 0 of 263 species and 2 of 32 saddles came out over 4 kJ/mol lower. The largest fall in a barrier was 41 kJ/mol (13%). The reaction enthalpies moved by a mean of 0.1 kJ/mol (0.04%). That leaves out 1 whose repeat hadn't ended.", "doubts": ["Some of these results are doubtful; see the notes after them."], "products_less_reactants": {"enthalpy_at_298_K_kJ_per_mol": {"ωB97M-V": 290.2, "PBE0-D3(BJ)": 303.2, "r²SCAN-D4": 329.7, "ωB97M(2)": 313.5, "CCSD(T)": 270.0}, "agreement": "The 5 values agree on its sign. They span 60 kJ/mol, or 21% of ωB97M-V's.", "its_parts_kJ_per_mol": {"ωB97M-V electronic energy": 305.4, "spin–orbit shift": -16.0, "PBE0-D3(BJ) zero-point energy": -1.9, "heating to 298 K": 2.6}, "PBE0-D3(BJ)_entropy_at_298_K_J_per_mol_K": 100, "ωB97M-V_Gibbs_energy_at_1_bar_kJ_per_mol": {"298 K": 260, "500 K": 240, "700 K": 219}, "D3(BJ)_dispersion's_part_of_PBE0's_value_kJ_per_mol": 3.1}, "the_broken_bond_in_PBE0-D3(BJ)": {"ligand": "Br", "distances_Å": {"Co–Br": 2.208}, "bond_order": 0.8, "relaxed_force_constant_N_per_m": 196, "ligand's_intrinsic_charge_e": -0.54, "ligand's_Bader_charge_e": -0.53, "electronic_energy_to_part_the_unrelaxed_fragments_kJ_per_mol": 316, "their_relaxation_afterwards_kJ_per_mol": {"the rest": 0, "the ligand": 0}}, "ceilings_on_the_rate": {"method": "A rough ceiling, as no path was searched: the equilibrium constant, times the rate at which the two products would rejoin if every collision of hard spheres 5 Å across did so, and at most kT/h. A barrier to rejoining, a change of spin or the need to line up makes the real rate lower, perhaps by powers of ten. It's the forward rate alone, in the high-pressure limit, so a small molecule at a reactor's pressure can be far slower, and a surface far faster. The rates aren't checked against measurements, and an error of 10 kJ/mol changes one 8-fold at 300 °C. The methods share their entropies, whose error can be tenfold too, and isn't in the spread.", "200 °C": {"log10_of_the_rate_per_s": {"ωB97M-V": -17.0, "PBE0-D3(BJ)": -18.4, "r²SCAN-D4": -21.3, "ωB97M(2)": -19.5, "CCSD(T)": -14.7}, "spread_across_methods_in_powers_of_ten": 6.6, "in_ωB97M-V": {"set_by": "the products' parting", "ΔH_kJ_per_mol": 291, "log10_of_the_prefactor_of_exp(−ΔH/RT)_per_s": 15.1}}, "300 °C": {"log10_of_the_rate_per_s": {"ωB97M-V": -11.4, "PBE0-D3(BJ)": -12.6, "r²SCAN-D4": -15.0, "ωB97M(2)": -13.5, "CCSD(T)": -9.6}, "spread_across_methods_in_powers_of_ten": 5.4, "in_ωB97M-V": {"set_by": "the products' parting", "ΔH_kJ_per_mol": 291, "log10_of_the_prefactor_of_exp(−ΔH/RT)_per_s": 15.1}}, "400 °C": {"log10_of_the_rate_per_s": {"ωB97M-V": -7.5, "PBE0-D3(BJ)": -8.5, "r²SCAN-D4": -10.6, "ωB97M(2)": -9.3, "CCSD(T)": -5.9}, "spread_across_methods_in_powers_of_ten": 4.6, "in_ωB97M-V": {"set_by": "the products' parting", "ΔH_kJ_per_mol": 292, "log10_of_the_prefactor_of_exp(−ΔH/RT)_per_s": 15.1}}}, "species": [{"species": "CoBr", "name": "cobalt monobromide", "formula": "BrCo", "spin": "triplet", "⟨S²⟩_in_ωB97M-V": 2.064, "spins_tried": ["singlet", "triplet", "quintet"], "electronic_energies_of_other_low_spins_over_this_one_kJ_per_mol": {"broken-symmetry singlet (a mixture of spins, with ⟨S²⟩ = 1.00 in ωB97M-V)": {"ωB97M-V": 76.9, "PBE0-D3(BJ)": 75.0, "r²SCAN-D4": 91.1, "ωB97M(2)": 70.6}}, "starts_relaxed": {"by the learned potential": 22, "by DFT, until clearly higher": 3}, "in_PBE0-D3(BJ)": {"bonds_to_the_centre": [{"ligand": "Br", "count": 1, "distances_Å": {"Co–Br": 2.208}, "bond_order": 0.8, "relaxed_force_constant_N_per_m": 196, "ligand's_intrinsic_charge_e": -0.54}], "centre's_charge_e": {"intrinsic": 0.54, "Bader": 0.53}, "centre's_intrinsic_spin_population": 1.96, "dipole_moment_D": 4.69, "highest_filled_level_eV": -6.16, "orbital_gap_eV": 3.11, "zero_point_energy_kJ_per_mol": 1.9, "entropy_at_298_K_J_per_mol_K": 254, "strongest_harmonic_infrared_bands_[cm⁻¹,km/mol]": [[313, 16]], "atoms_Å": "Co 0.000 0.000 0.000; Br -1.203 -1.821 -0.331"}}, {"species": "Co", "name": "cobalt atom", "formula": "Co", "spin": "quartet", "⟨S²⟩_in_ωB97M-V": 3.755, "spins_tried": ["doublet", "quartet"], "electronic_energies_of_other_low_spins_over_this_one_kJ_per_mol": {"broken-symmetry doublet (a mixture of spins, with ⟨S²⟩ = 1.76 in ωB97M-V)": {"ωB97M-V": 61.5, "PBE0-D3(BJ)": 53.2, "r²SCAN-D4": 45.7, "ωB97M(2)": 50.2}}, "in_PBE0-D3(BJ)": {"centre's_intrinsic_spin_population": 3.0, "dipole_moment_D": 0.0, "highest_filled_level_eV": -5.8, "orbital_gap_eV": 3.13, "zero_point_energy_kJ_per_mol": 0.0, "entropy_at_298_K_J_per_mol_K": 180, "atoms_Å": "Co 0.000 0.000 0.000"}}, {"species": "Br", "name": "bromine atom", "formula": "Br", "smiles": "[Br]", "spin": "doublet", "⟨S²⟩_in_ωB97M-V": 0.752}], "notes_on_the_results": {"doubts": ["CCSD(T) is unsure for CoBr, whose T1 diagnostic is 0.050."]}, "run_times": ["search over shapes, conformers and spins, with the learned potential OrbMol-v2 (2 atoms): 10 s on 4 vCPUs (AMD EPYC).", "PBE0-D3(BJ) relaxations and vibrations, in the DFT code, 3 runs (1 to 2 atoms): 7 to 341 s each on 4 vCPUs (AMD EPYC, Intel Xeon).", "single points in four functionals, with PBE0's charges and bond orders, in the DFT code, 5 runs (1 to 2 atoms): 12 to 212 s each on 4 vCPUs (AMD EPYC, Intel Xeon).", "CCSD(T) in a triple-zeta basis, and MP2 in a quadruple-zeta one, in the DFT code, 3 runs (1 to 2 atoms): 4 to 100 s each on 4 vCPUs (AMD EPYC).", "PBE0-D3(BJ) single points of the two unrelaxed fragments, in the DFT code (1 atoms): 7 s on 4 vCPUs (AMD EPYC)."]}